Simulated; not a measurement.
{"material": "VB on 6H-SiC(0001)", "family": "contacts to silicon carbide", "design": {"semiconductor": "6H-SiC", "face": "(0001)", "contact": "VB"}, "name": "VB on 6H-SiC(0001)", "semiconductor": "6H-SiC", "semiconductor_face": "(0001)", "contact": "VB", "contact_structure": "relaxed from COD 2107291", "contact_space_group": "Cmcm", "spin": "none, so any magnetic order is left out", "terminating_element": null, "segregated_element": null, "method": "Periodic cells of alternating semiconductor and contact, each with two interfaces and its own orientation of the contact, which takes the strain. The learned potential PET-MAD chose each cell's endings and arrangement. Our DFT code then relaxed all but the semiconductor's middle in r²SCAN (PAW, 480 eV). A barrier joins r²SCAN's Fermi level to the bulk's HSE06 band edges through the electrostatic potential in that middle, with spin–orbit coupling in the valence edge. It is the named face's, and the interface energy is the mean of that face's and the opposite one's. The interface energy is against the bulk semiconductor and the strained contact, whose strain energy is the learned potential's, at the chemical potentials given, which are in the middle of any range that is left free, and against the pure element for any added atoms. That with no reservoir has each cell at the potentials that favour it least, of those that the two crystals allow. A relaxation has settled once its forces are under 0.12 eV/Å and the next step promises under 0.03 eV, or once they are under 0.35 eV/Å and two steps have gained under 0.03 eV.", "check_against_measurements": {"summary": "This method failed its comparison with measurements on such contacts. Against 8 published barriers of cleanly laid or reacted contacts on bare 6H-SiC, it was 0.39 eV off (root mean square), and 0.18 eV too high on average. Seven more, on oxygen-covered 3C-SiC, were 0.71 eV too low. Over all 15, the difference between two contacts was 0.51 eV off, which is worse than the 0.41 eV of predicting none, and had the right sign in only 12 of 23 pairs that differ by 0.2 eV or more. Most compounds, and interface energies, are unchecked. The calculated gaps are 0.11 to 0.14 eV under the measured ones in Hara's thesis (Kyoto University). So these values are this method's, and aren't known to be a real contact's.", "properties": {}}, "notes": ["on this polar face the barrier is rough, as the potential's slope in the semiconductor's middle is followed in a straight line to the face", "every interface is clean and at 0 K; the search lets the outer 3 to 4 Å of each crystal mix, which for a reactive metal can take up most or all of the contact, as that may be only 11 Å thick", "the search is short and can miss the lowest arrangement, and the barriers have no image lowering or band bending", "the k-mesh is shifted to leave out the zone's centre, so states at a band's very edge aren't sampled; a negative barrier means that the Fermi level lies in the band, and its size is rough", "VASP supplied the band edges' small steps from the k-mesh to the true extrema, and the spin–orbit shift", "the search could add or remove outer atoms, so the element that meets the contact needn't be the one that usually ends this face"], "electron_barrier_eV": 1.08, "hole_barrier_eV": 1.83, "hse06_band_gap_eV": 2.91, "interface_energy_J_per_m2": 3.25, "interface_energy_with_no_reservoir_J_per_m2": 3.67, "values_are": "means over the cells", "cells_without_a_result": 0, "barrier_standard_error_eV": 0.24, "barrier_standard_error_is": "from these cells' scatter", "chemical_potentials_against_the_elements_eV": {"Si": -0.36, "C": -0.36, "V": -0.92, "B": -0.92}, "cells": [{"contact_face": "(111)", "contact_strains_percent": [6.6, 2.4], "area_angstrom2": 57.4, "formula": "C57B41Si63V42", "electron_barrier_eV": 0.84, "hole_barrier_eV": 2.07, "interface_energy_J_per_m2": 3.14, "rough_electron_barrier_at_the_opposite_face_eV": 0.74, "k_mesh": [6, 4, 1], "largest_force_eV_per_angstrom": 0.101, "relaxation_settled": true, "thickest_mixed_layer_angstrom": 0.2, "contact_atoms": 83, "contact_atoms_over_3.6_angstrom_from_the_semiconductors": 53, "structure_from_the_learned_potential": {"lattice_angstrom": [[0.0, 5.329, 0.0], [-10.768, -2.664, 0.0], [-1.802, -2.914, 36.298]], "species": ["B", "B", "B", "V", "V", "V", "V", "V", "V", "B", "B", "B", "B", "B", "B", "V", "V", "V", "V", "V", "V", "B", "B", "B", "Si", "Si", "Si", "Si", "Si", "Si", "Si", "C", "C", "C", "C", "C", "C", "C", "Si", "Si", "Si", "Si", "Si", "Si", "Si", "C", "C", "C", "C", "C", "C", "C", "Si", "Si", "Si", "Si", "Si", "Si", "Si", "C", "C", "C", "C", "C", "C", "C", "Si", "Si", "Si", "Si", "Si", "Si", "Si", "C", "C", "C", "C", "C", "C", "C", "Si", "Si", "Si", "Si", "Si", "Si", "Si", "C", "C", "C", "C", "C", "C", "C", "Si", "Si", "Si", "Si", "Si", "Si", "Si", "C", "C", "C", "C", "C", "C", "C", "Si", "Si", "Si", "Si", "Si", "Si", "Si", "C", "C", "C", "C", "C", "C", "C", "Si", "Si", "Si", "Si", "Si", "Si", "Si", "C", "C", "C", "C", "C", "C", "C", "Si", "Si", "Si", "Si", "Si", "Si", "Si", "B", "V", "B", "V", "V", "C", "V", "V", "B", "B", "V", "B", "B", "B", "B", "V", "V", "V", "V", "V", "V", "B", "B", "B", "B", "B", "B", "V", "V", "V", "V", "V", "V", "B", "B", "B", "B", "B", "B", "V", "V", "V", "V", "V", "V", "B", "B", "B", "B", "B", "B", "V", "V", "V", "V", "V", "V", "B", "B", "B"], "cartesian_positions_angstrom": [[-10.438, -2.135, -14.0], [-6.845, 0.551, -14.001], [-3.252, 3.2, -13.994], [-1.877, -0.278, -13.834], [-9.065, -0.265, -13.832], [-5.465, 2.406, -13.815], [-4.726, -0.316, -13.452], [-8.322, 2.354, -13.412], [-1.124, 2.334, -13.402], [-6.952, -1.091, -13.288], [-10.51, 1.54, -13.27], [-3.346, 1.562, -13.269], [-1.025, 4.053, -12.052], [-8.262, -1.217, -12.041], [-4.616, 1.427, -11.997], [-10.556, -2.087, -11.769], [-6.849, 0.653, -11.751], [-3.187, 3.305, -11.713], [-2.528, 0.564, -11.493], [-6.182, 3.349, -11.466], [-9.665, 0.61, -11.398], [-4.693, -0.241, -11.325], [-8.244, 2.499, -11.183], [-1.096, 2.451, -11.132], [-1.348, 4.342, -9.961], [-7.864, -0.828, -9.896], [-4.585, 3.893, -9.702], [-5.836, 1.7, -9.669], [-10.472, -0.839, -9.664], [-3.458, 1.738, -9.654], [-9.512, 2.179, -9.649], [-1.51, 4.42, -7.957], [-7.702, -0.871, -7.929], [-4.611, -0.939, -7.88], [-9.243, 1.838, -7.836], [-10.768, -0.864, -7.834], [-3.072, 1.764, -7.813], [-6.17, 1.763, -7.812], [-3.061, -0.032, -7.284], [-6.159, -0.021, -7.263], [-1.543, 2.674, -7.25], [-7.689, 2.691, -7.243], [-9.218, 0.035, -7.239], [-0.026, 0.018, -7.213], [-4.618, 2.632, -7.165], [-9.224, 0.012, -5.352], [-6.152, -0.012, -5.362], [-7.694, 2.675, -5.35], [-3.073, -0.017, -5.373], [-4.616, 2.655, -5.308], [-0.014, 0.006, -5.338], [-1.538, 2.671, -5.355], [-0.001, 1.787, -4.716], [-7.688, -0.885, -4.714], [-9.231, 1.786, -4.715], [-4.614, -0.892, -4.715], [-6.161, 1.769, -4.713], [-1.544, 4.438, -4.711], [-3.069, 1.764, -4.718], [0.0, 1.776, -2.831], [-7.692, -0.888, -2.831], [-9.23, 1.776, -2.831], [-4.615, -0.888, -2.831], [-6.153, 1.776, -2.831], [-1.538, 4.441, -2.831], [-3.077, 1.776, -2.831], [-1.538, 0.888, -2.204], [-9.23, -1.776, -2.204], [0.0, 3.553, -2.204], [-6.153, 3.553, -2.204], [-7.692, 0.888, -2.204], [-3.077, 3.553, -2.204], [-4.615, 0.888, -2.204], [-1.538, 0.888, -0.317], [-9.23, -1.776, -0.317], [0.0, 3.553, -0.317], [-6.153, 3.553, -0.317], [-7.692, 0.888, -0.317], [-3.077, 3.553, -0.317], [-4.615, 0.888, -0.317], [-9.23, 0.0, 0.314], [-6.153, 0.0, 0.314], [-7.692, 2.664, 0.314], [-3.077, 0.0, 0.314], [-4.615, 2.664, 0.314], [0.0, 0.0, 0.314], [-1.538, 2.664, 0.314], [-9.23, 0.0, 2.206], [-6.153, 0.0, 2.206], [-7.692, 2.664, 2.206], [-3.077, 0.0, 2.206], [-4.615, 2.664, 2.206], [0.0, 0.0, 2.206], [-1.538, 2.664, 2.206], [-1.538, 0.888, 2.831], [-9.23, -1.776, 2.831], [0.0, 3.553, 2.831], [-6.153, 3.553, 2.831], [-7.692, 0.888, 2.831], [-3.077, 3.553, 2.831], [-4.615, 0.888, 2.831], [-1.54, 0.882, 4.724], [-9.233, -1.773, 4.717], [-0.004, 3.554, 4.735], [-6.147, 3.557, 4.714], [-7.697, 0.89, 4.717], [-3.073, 3.549, 4.733], [-4.611, 0.892, 4.724], [-0.007, 1.772, 5.347], [-7.688, -0.893, 5.328], [-9.231, 1.786, 5.346], [-4.608, -0.882, 5.346], [-6.159, 1.781, 5.328], [-1.544, 4.442, 5.367], [-3.069, 1.769, 5.357], [-6.166, 1.786, 7.208], [-7.684, -0.896, 7.209], [-0.007, 1.768, 7.239], [-4.609, -0.877, 7.242], [-9.228, 1.79, 7.244], [-3.066, 1.765, 7.265], [-1.55, 4.444, 7.288], [-9.22, -0.004, 7.805], [-4.624, 2.66, 7.82], [-6.162, 0.016, 7.825], [-7.682, 2.674, 7.878], [-10.771, 2.66, 7.888], [-1.53, 2.666, 7.893], [-3.09, 0.0, 7.932], [-9.209, -0.02, 9.653], [-4.628, 2.639, 9.669], [-6.178, 0.02, 9.702], [-1.512, 2.666, 9.82], [-7.676, 2.665, 9.824], [-10.763, 2.637, 9.827], [-3.117, -0.013, 9.937], [-10.687, -0.906, 10.343], [-4.735, -0.969, 10.353], [-7.704, -0.842, 10.355], [-9.211, 1.706, 10.378], [-3.11, 1.837, 10.429], [-6.1, 1.76, 10.419], [-1.544, 4.427, 10.525], [-5.229, 3.78, 12.264], [-7.501, 2.873, 12.292], [-9.015, 1.114, 12.295], [-3.784, 0.236, 12.401], [-0.449, 2.815, 12.474], [-1.711, 1.046, 12.469], [-6.764, 0.162, 12.685], [-10.415, -2.434, 12.7], [-1.761, 4.724, 12.773], [-5.373, 2.052, 12.765], [-3.12, 2.761, 12.835], [-9.036, -0.583, 12.836], [-6.666, 1.933, 14.124], [-3.077, 4.576, 14.204], [-10.255, -0.739, 14.214], [-5.305, 3.801, 14.351], [-8.893, 1.147, 14.365], [-1.729, 1.117, 14.444], [-8.155, -1.571, 14.706], [-4.564, 1.08, 14.732], [-0.969, 3.743, 14.754], [-6.772, 0.283, 14.887], [-10.364, -2.391, 14.922], [-3.184, 2.939, 14.956], [-0.866, 0.167, 16.239], [-8.054, 0.18, 16.195], [-4.479, 2.844, 16.215], [-10.274, -0.617, 16.398], [-6.689, 2.049, 16.363], [-3.105, -0.618, 16.405], [-2.359, 1.997, 16.805], [-9.53, 1.999, 16.782], [-5.949, -0.662, 16.771], [-0.978, 3.857, 16.976], [-8.157, -1.465, 16.946], [-4.577, 1.197, 16.96], [-2.275, 3.767, 18.247], [-9.447, -1.559, 18.235], [-5.869, 1.107, 18.229], [-0.897, 0.306, 18.425], [-8.074, 0.309, 18.405], [-4.493, 2.97, 18.415], [-3.747, 0.254, 18.815], [-0.153, 2.918, 18.82], [-7.334, 2.924, 18.805], [-2.373, 2.121, 18.999], [-9.548, 2.125, 18.988], [-5.962, -0.54, 18.984], [-3.666, 2.021, 20.264], [-0.073, 4.69, 20.266], [-7.253, -0.633, 20.261], [-2.289, 3.89, 20.448], [-9.467, -1.429, 20.442], [-5.879, 1.229, 20.443], [-5.13, 3.844, 20.833], [-1.541, 1.174, 20.84], [-8.725, 1.184, 20.83], [-3.758, 0.37, 21.023], [-0.172, 3.043, 21.024], [-7.356, 3.056, 21.012]]}, "structure_relaxed_in_r2scan": {"lattice_angstrom": [[0.0, 5.329, 0.0], [-10.768, -2.664, 0.0], [-1.781, -2.9, 36.259]], "species": ["B", "B", "B", "V", "V", "V", "V", "V", "V", "B", "B", "B", "B", "B", "B", "V", "V", "V", "V", "V", "V", "B", "B", "B", "Si", "Si", "Si", "Si", "Si", "Si", "Si", "C", "C", "C", "C", "C", "C", "C", "Si", "Si", "Si", "Si", "Si", "Si", "Si", "C", "C", "C", "C", "C", "C", "C", "Si", "Si", "Si", "Si", "Si", "Si", "Si", "C", "C", "C", "C", "C", "C", "C", "Si", "Si", "Si", "Si", "Si", "Si", "Si", "C", "C", "C", "C", "C", "C", "C", "Si", "Si", "Si", "Si", "Si", "Si", "Si", "C", "C", "C", "C", "C", "C", "C", "Si", "Si", "Si", "Si", "Si", "Si", "Si", "C", "C", "C", "C", "C", "C", "C", "Si", "Si", "Si", "Si", "Si", "Si", "Si", "C", "C", "C", "C", "C", "C", "C", "Si", "Si", "Si", "Si", "Si", "Si", "Si", "C", "C", "C", "C", "C", "C", "C", "Si", "Si", "Si", "Si", "Si", "Si", "Si", "B", "V", "B", "V", "V", "C", "V", "V", "B", "B", "V", "B", "B", "B", "B", "V", "V", "V", "V", "V", "V", "B", "B", "B", "B", "B", "B", "V", "V", "V", "V", "V", "V", "B", "B", "B", "B", "B", "B", "V", "V", "V", "V", "V", "V", "B", "B", "B", "B", "B", "B", "V", "V", "V", "V", "V", "V", "B", "B", "B"], "cartesian_positions_angstrom": [[-10.428, -2.145, -13.967], [-6.833, 0.543, -13.976], [-3.244, 3.191, -13.976], [-1.87, -0.295, -13.796], [-9.057, -0.271, -13.795], [-5.46, 2.402, -13.792], [-4.728, -0.322, -13.443], [-8.325, 2.348, -13.371], [-1.126, 2.322, -13.365], [-6.948, -1.089, -13.264], [-10.509, 1.535, -13.232], [-3.336, 1.556, -13.261], [-1.037, 4.037, -12.003], [-8.232, -1.217, -12.007], [-4.614, 1.435, -11.973], [-10.538, -2.124, -11.728], [-6.815, 0.654, -11.711], [-3.214, 3.282, -11.708], [-2.539, 0.559, -11.491], [-6.141, 3.316, -11.491], [-9.643, 0.594, -11.401], [-4.686, -0.246, -11.35], [-8.226, 2.494, -11.162], [-1.103, 2.439, -11.123], [-1.472, 4.403, -9.927], [-7.798, -0.779, -9.9], [-4.589, 3.904, -9.72], [-5.836, 1.694, -9.66], [-10.503, -0.833, -9.674], [-3.464, 1.722, -9.652], [-9.491, 2.118, -9.656], [-1.504, 4.416, -7.956], [-7.704, -0.872, -7.937], [-4.608, -0.941, -7.894], [-9.246, 1.832, -7.836], [-10.763, -0.869, -7.836], [-3.067, 1.767, -7.808], [-6.176, 1.765, -7.806], [-3.06, -0.029, -7.287], [-6.16, -0.019, -7.267], [-1.538, 2.666, -7.253], [-7.692, 2.69, -7.25], [-9.216, 0.028, -7.246], [-0.019, 0.015, -7.216], [-4.619, 2.629, -7.171], [-9.22, 0.012, -5.352], [-6.15, -0.012, -5.359], [-7.696, 2.678, -5.349], [-3.073, -0.017, -5.371], [-4.617, 2.66, -5.308], [-0.015, 0.007, -5.337], [-1.534, 2.672, -5.352], [0.001, 1.787, -4.72], [-7.687, -0.885, -4.718], [-9.231, 1.787, -4.72], [-4.614, -0.891, -4.716], [-6.161, 1.771, -4.719], [-1.544, 4.438, -4.714], [-3.07, 1.768, -4.723], [0.0, 1.776, -2.831], [-7.692, -0.888, -2.831], [-9.23, 1.776, -2.831], [-4.615, -0.888, -2.831], [-6.153, 1.776, -2.831], [-1.538, 4.441, -2.831], [-3.077, 1.776, -2.831], [-1.538, 0.888, -2.204], [-9.23, -1.776, -2.204], [0.0, 3.553, -2.204], [-6.153, 3.553, -2.204], [-7.692, 0.888, -2.204], [-3.077, 3.553, -2.204], [-4.615, 0.888, -2.204], [-1.538, 0.888, -0.317], [-9.23, -1.776, -0.317], [0.0, 3.553, -0.317], [-6.153, 3.553, -0.317], [-7.692, 0.888, -0.317], [-3.077, 3.553, -0.317], [-4.615, 0.888, -0.317], [-9.23, 0.0, 0.314], [-6.153, 0.0, 0.314], [-7.692, 2.664, 0.314], [-3.077, 0.0, 0.314], [-4.615, 2.664, 0.314], [0.0, 0.0, 0.314], [-1.538, 2.664, 0.314], [-9.23, 0.0, 2.206], [-6.153, 0.0, 2.206], [-7.692, 2.664, 2.206], [-3.077, 0.0, 2.206], [-4.615, 2.664, 2.206], [0.0, 0.0, 2.206], [-1.538, 2.664, 2.206], [-1.538, 0.888, 2.831], [-9.23, -1.776, 2.831], [0.0, 3.553, 2.831], [-6.153, 3.553, 2.831], [-7.692, 0.888, 2.831], [-3.077, 3.553, 2.831], [-4.615, 0.888, 2.831], [-1.543, 0.881, 4.719], [-9.237, -1.779, 4.716], [-0.007, 3.551, 4.733], [-6.153, 3.554, 4.71], [-7.702, 0.886, 4.716], [-3.077, 3.548, 4.726], [-4.619, 0.889, 4.719], [-0.01, 1.768, 5.349], [-7.695, -0.897, 5.332], [-9.236, 1.78, 5.354], [-4.614, -0.886, 5.344], [-6.166, 1.778, 5.33], [-1.547, 4.44, 5.365], [-3.076, 1.768, 5.352], [-6.177, 1.777, 7.204], [-7.697, -0.903, 7.211], [-0.016, 1.763, 7.238], [-4.621, -0.886, 7.232], [-9.235, 1.781, 7.255], [-3.076, 1.767, 7.247], [-1.555, 4.444, 7.276], [-9.232, -0.015, 7.827], [-4.636, 2.649, 7.823], [-6.174, 0.008, 7.826], [-7.689, 2.667, 7.891], [-10.78, 2.656, 7.9], [-1.54, 2.666, 7.889], [-3.102, 0.0, 7.919], [-9.23, -0.038, 9.674], [-4.653, 2.621, 9.662], [-6.183, 0.002, 9.694], [-1.54, 2.653, 9.801], [-7.687, 2.657, 9.837], [-10.792, 2.626, 9.833], [-3.134, -0.017, 9.882], [-10.73, -0.914, 10.371], [-4.734, -0.986, 10.353], [-7.708, -0.84, 10.378], [-9.235, 1.694, 10.404], [-3.133, 1.833, 10.431], [-6.109, 1.733, 10.437], [-1.588, 4.412, 10.534], [-5.254, 3.819, 12.251], [-7.498, 2.869, 12.323], [-9.014, 1.128, 12.315], [-3.787, 0.261, 12.44], [-0.379, 2.857, 12.524], [-1.702, 1.078, 12.466], [-6.799, 0.174, 12.713], [-10.41, -2.422, 12.732], [-1.76, 4.749, 12.74], [-5.369, 2.065, 12.747], [-3.124, 2.776, 12.804], [-9.017, -0.579, 12.842], [-6.644, 1.949, 14.139], [-3.071, 4.59, 14.206], [-10.232, -0.729, 14.239], [-5.27, 3.812, 14.356], [-8.857, 1.171, 14.385], [-1.697, 1.139, 14.442], [-8.138, -1.571, 14.714], [-4.558, 1.091, 14.723], [-0.959, 3.753, 14.748], [-6.757, 0.297, 14.895], [-10.346, -2.373, 14.936], [-3.165, 2.952, 14.943], [-0.849, 0.183, 16.241], [-8.028, 0.193, 16.204], [-4.456, 2.858, 16.212], [-10.245, -0.604, 16.41], [-6.666, 2.072, 16.371], [-3.078, -0.595, 16.407], [-2.342, 2.005, 16.791], [-9.511, 2.009, 16.78], [-5.932, -0.654, 16.764], [-0.961, 3.869, 16.967], [-8.137, -1.454, 16.95], [-4.556, 1.209, 16.949], [-2.251, 3.778, 18.243], [-9.423, -1.551, 18.235], [-5.843, 1.116, 18.224], [-0.867, 0.314, 18.427], [-8.049, 0.32, 18.405], [-4.463, 2.982, 18.412], [-3.727, 0.261, 18.799], [-0.139, 2.925, 18.812], [-7.314, 2.928, 18.794], [-2.35, 2.129, 18.992], [-9.529, 2.133, 18.986], [-5.941, -0.531, 18.974], [-3.638, 2.029, 20.255], [-0.051, 4.701, 20.26], [-7.23, -0.623, 20.247], [-2.259, 3.896, 20.448], [-9.44, -1.421, 20.438], [-5.849, 1.24, 20.434], [-5.112, 3.848, 20.819], [-1.529, 1.175, 20.833], [-8.716, 1.188, 20.824], [-3.734, 0.377, 21.01], [-0.152, 3.054, 21.02], [-7.341, 3.065, 20.992]]}}, {"contact_face": "(001)", "contact_strains_percent": [1.7, -7.0], "area_angstrom2": 57.4, "formula": "C67B43Si70V45", "electron_barrier_eV": 1.31, "hole_barrier_eV": 1.6, "interface_energy_J_per_m2": 3.37, "rough_electron_barrier_at_the_opposite_face_eV": 1.14, "k_mesh": [4, 4, 1], "largest_force_eV_per_angstrom": 0.056, "relaxation_settled": true, "thickest_mixed_layer_angstrom": 0.0, "contact_atoms": 88, "contact_atoms_over_3.6_angstrom_from_the_semiconductors": 50, "structure_from_the_learned_potential": {"lattice_angstrom": [[-1.538, 7.993, 0.0], [-6.153, -5.329, 0.0], [-0.24, -2.792, 38.91]], "species": ["V", "V", "V", "V", "V", "B", "B", "B", "B", "B", "B", "B", "V", "V", "B", "B", "V", "V", "V", "B", "B", "V", "B", "V", "V", "V", "V", "B", "Si", "Si", "Si", "Si", "Si", "Si", "Si", "C", "C", "C", "C", "C", "C", "C", "Si", "Si", "Si", "Si", "Si", "Si", "Si", "C", "C", "C", "C", "C", "C", "C", "Si", "Si", "Si", "Si", "Si", "Si", "Si", "C", "C", "C", "C", "C", "C", "C", "Si", "Si", "Si", "Si", "Si", "Si", "Si", "C", "C", "C", "C", "C", "C", "C", "Si", "Si", "Si", "Si", "Si", "Si", "Si", "C", "C", "C", "C", "C", "C", "C", "Si", "Si", "Si", "Si", "Si", "Si", "Si", "C", "C", "C", "C", "C", "C", "C", "Si", "Si", "Si", "Si", "Si", "Si", "Si", "C", "C", "C", "C", "C", "C", "C", "Si", "Si", "Si", "Si", "Si", "Si", "Si", "C", "C", "C", "C", "C", "C", "C", "Si", "Si", "Si", "Si", "Si", "Si", "Si", "C", "C", "C", "C", "C", "C", "C", "Si", "Si", "Si", "Si", "Si", "Si", "Si", "C", "C", "C", "C", "V", "B", "V", "V", "B", "B", "V", "V", "B", "B", "B", "B", "B", "V", "V", "V", "V", "B", "B", "V", "V", "V", "V", "B", "B", "B", "B", "V", "V", "B", "B", "B", "B", "B", "B", "V", "V", "V", "V", "V", "B", "B", "B", "B", "B", "V", "V", "V", "V", "V", "B", "B", "B", "B", "B", "V", "V", "V", "V", "V"], "cartesian_positions_angstrom": [[-2.796, 6.413, -16.895], [-3.102, 0.549, -16.885], [-0.939, 4.285, -16.876], [-5.246, -3.179, -16.868], [-4.932, 2.687, -16.86], [-0.881, 0.608, -16.88], [-6.712, 1.155, -16.872], [-2.699, 2.738, -16.865], [-4.877, -0.991, -16.856], [-4.569, 4.883, -16.854], [-1.633, -0.05, -15.43], [-1.344, 5.843, -15.398], [-7.095, 2.707, -15.394], [-3.088, 4.285, -15.379], [-3.44, 2.095, -15.37], [-5.65, -1.642, -15.365], [-5.252, 0.545, -15.365], [-1.224, 2.132, -15.358], [-3.422, -1.58, -15.354], [-5.306, 4.224, -15.334], [-6.737, 1.191, -13.99], [-3.008, 0.547, -13.895], [-2.625, 2.676, -13.885], [-4.849, 2.681, -13.874], [-0.962, 4.367, -13.874], [-2.859, 6.449, -13.874], [-5.197, -3.12, -13.853], [-4.554, 4.886, -13.784], [-3.06, 4.053, -12.506], [-3.463, -1.541, -12.429], [-1.041, 0.692, -12.406], [-4.966, 0.677, -12.328], [-6.359, 3.234, -12.096], [-1.422, 6.284, -12.075], [-5.903, -1.738, -12.048], [-3.081, 3.621, -10.532], [-1.491, 0.886, -10.49], [-3.115, -1.748, -10.462], [-4.662, 0.87, -10.405], [-6.153, 3.521, -10.281], [-1.521, 6.19, -10.25], [-6.14, -1.799, -10.242], [-3.076, 1.792, -9.946], [-4.614, 4.466, -9.816], [-1.564, -0.881, -9.799], [-1.556, 4.414, -9.725], [-6.157, -3.585, -9.705], [-4.603, -0.876, -9.704], [-6.137, 1.757, -9.664], [-3.072, 1.788, -7.971], [-4.608, 4.452, -7.908], [-1.55, -0.88, -7.895], [-1.552, 4.428, -7.85], [-6.16, -3.567, -7.84], [-4.608, -0.884, -7.84], [-6.146, 1.765, -7.814], [-4.596, 2.671, -7.26], [-3.074, 0.023, -7.257], [-3.086, 5.337, -7.242], [-1.553, 2.653, -7.24], [-4.61, -2.67, -7.233], [-1.546, 7.983, -7.219], [-6.157, -0.013, -7.209], [-4.612, -2.668, -5.344], [-6.157, -0.007, -5.33], [-3.077, 0.011, -5.357], [-4.607, 2.666, -5.358], [-0.004, -0.005, -5.336], [-1.545, 2.66, -5.346], [-3.081, 5.335, -5.348], [-6.155, -3.554, -4.719], [-1.545, 4.438, -4.718], [-4.612, -0.889, -4.72], [-6.15, 1.776, -4.721], [-1.543, -0.885, -4.717], [-3.078, 1.778, -4.717], [-4.613, 4.439, -4.719], [-6.153, -3.553, -2.831], [-1.538, 4.441, -2.831], [-4.615, -0.888, -2.831], [-6.153, 1.776, -2.831], [-1.538, -0.888, -2.831], [-3.077, 1.776, -2.831], [-4.615, 4.441, -2.831], [-1.538, 0.888, -2.204], [-3.077, 3.553, -2.204], [-6.153, -1.776, -2.204], [-1.538, 6.217, -2.204], [-3.077, -1.776, -2.204], [-4.615, 0.888, -2.204], [-6.153, 3.553, -2.204], [-1.538, 0.888, -0.317], [-3.077, 3.553, -0.317], [-6.153, -1.776, -0.317], [-1.538, 6.217, -0.317], [-3.077, -1.776, -0.317], [-4.615, 0.888, -0.317], [-6.153, 3.553, -0.317], [-4.615, -2.664, 0.314], [-6.153, 0.0, 0.314], [-3.077, 0.0, 0.314], [-4.615, 2.664, 0.314], [0.0, 0.0, 0.314], [-1.538, 2.664, 0.314], [-3.077, 5.329, 0.314], [-4.615, -2.664, 2.206], [-6.153, 0.0, 2.206], [-3.077, 0.0, 2.206], [-4.615, 2.664, 2.206], [0.0, 0.0, 2.206], [-1.538, 2.664, 2.206], [-3.077, 5.329, 2.206], [-1.538, 0.888, 2.831], [-3.077, 3.553, 2.831], [-6.153, -1.776, 2.831], [-1.538, 6.217, 2.831], [-3.077, -1.776, 2.831], [-4.615, 0.888, 2.831], [-6.153, 3.553, 2.831], [-1.541, 0.892, 4.722], [-3.073, 3.554, 4.724], [-6.155, -1.771, 4.719], [-1.536, 6.216, 4.721], [-3.081, -1.782, 4.712], [-4.607, 0.891, 4.718], [-6.156, 3.556, 4.721], [-6.159, -3.544, 5.35], [-1.537, 4.441, 5.36], [-4.614, -0.886, 5.342], [-6.145, 1.776, 5.341], [-1.546, -0.893, 5.331], [-3.075, 1.782, 5.363], [-4.614, 4.438, 5.349], [-1.558, -0.898, 7.203], [-6.141, 1.772, 7.223], [-4.61, -0.886, 7.224], [-4.609, 4.437, 7.237], [-6.162, -3.544, 7.242], [-1.534, 4.442, 7.261], [-3.078, 1.789, 7.269], [-1.551, 7.969, 7.796], [-4.6, -2.658, 7.853], [-3.08, 0.001, 7.868], [-6.136, 0.002, 7.874], [-3.077, 5.333, 7.876], [-4.625, 2.675, 7.903], [-1.545, 2.675, 7.913], [-1.573, 7.944, 9.629], [-4.594, -2.673, 9.737], [-3.085, -0.002, 9.761], [-3.059, 5.347, 9.772], [-6.118, 0.01, 9.769], [-4.635, 2.686, 9.834], [-1.546, 2.678, 9.892], [-6.109, -3.629, 10.257], [-1.545, -0.867, 10.372], [-6.206, 1.805, 10.428], [-4.595, -0.926, 10.444], [-1.503, 4.53, 10.434], [-3.131, 1.742, 10.454], [-4.574, 4.474, 10.489], [-5.749, -4.192, 11.919], [-1.675, -0.834, 12.285], [-1.418, 4.956, 12.317], [-3.407, 1.459, 12.356], [-5.199, -0.092, 12.918], [-2.93, -0.025, 12.925], [-7.024, 2.023, 12.928], [-3.339, -2.206, 12.944], [-2.655, 5.806, 12.958], [-4.778, 2.056, 13.011], [-1.179, 1.467, 13.032], [-3.069, 3.596, 13.031], [-0.858, 3.673, 13.08], [-5.057, -3.756, 13.133], [-3.713, -0.694, 14.459], [-3.421, 5.164, 14.485], [-5.546, 1.412, 14.486], [-5.16, 3.606, 14.51], [-5.492, -2.208, 14.515], [-1.488, -0.645, 14.523], [-1.192, 5.218, 14.537], [-1.57, 3.031, 14.544], [-5.859, -4.438, 14.547], [-3.329, 1.484, 14.558], [-3.333, -2.232, 16.0], [-5.173, -0.108, 16.007], [-7.019, 2.013, 16.009], [-2.96, -0.059, 16.015], [-2.661, 5.812, 16.018], [-4.809, 2.076, 16.02], [-5.108, -3.778, 16.022], [-3.028, 3.63, 16.023], [-1.18, 1.492, 16.029], [-0.806, 3.68, 16.032], [-1.563, 3.026, 17.53], [-3.413, 5.16, 17.52], [-5.561, 1.423, 17.524], [-3.716, -0.706, 17.52], [-5.866, -4.44, 17.523], [-3.342, 1.482, 17.525], [-5.186, 3.614, 17.524], [-1.19, 5.216, 17.525], [-5.495, -2.246, 17.527], [-1.496, -0.647, 17.521], [-0.805, 3.681, 19.029], [-2.654, 5.813, 19.023], [-4.805, 2.081, 19.031], [-2.96, -0.049, 19.027], [-5.113, -3.782, 19.028], [-5.178, -0.107, 19.028], [-7.024, 2.023, 19.028], [-3.026, 3.624, 19.023], [-1.178, 1.491, 19.026], [-3.336, -2.238, 19.023], [-1.559, 3.028, 20.526], [-3.41, 5.16, 20.52], [-5.56, 1.425, 20.54], [-3.714, -0.702, 20.533], [-5.87, -4.437, 20.534], [-3.343, 1.484, 20.536], [-5.192, 3.614, 20.533], [-1.189, 5.216, 20.528], [-5.495, -2.247, 20.532], [-1.495, -0.648, 20.528]]}, "structure_relaxed_in_r2scan": {"lattice_angstrom": [[-1.538, 7.993, 0.0], [-6.153, -5.329, 0.0], [-0.232, -2.796, 38.923]], "species": ["V", "V", "V", "V", "V", "B", "B", "B", "B", "B", "B", "B", "V", "V", "B", "B", "V", "V", "V", "B", "B", "V", "B", "V", "V", "V", "V", "B", "Si", "Si", "Si", "Si", "Si", "Si", "Si", "C", "C", "C", "C", "C", "C", "C", "Si", "Si", "Si", "Si", "Si", "Si", "Si", "C", "C", "C", "C", "C", "C", "C", "Si", "Si", "Si", "Si", "Si", "Si", "Si", "C", "C", "C", "C", "C", "C", "C", "Si", "Si", "Si", "Si", "Si", "Si", "Si", "C", "C", "C", "C", "C", "C", "C", "Si", "Si", "Si", "Si", "Si", "Si", "Si", "C", "C", "C", "C", "C", "C", "C", "Si", "Si", "Si", "Si", "Si", "Si", "Si", "C", "C", "C", "C", "C", "C", "C", "Si", "Si", "Si", "Si", "Si", "Si", "Si", "C", "C", "C", "C", "C", "C", "C", "Si", "Si", "Si", "Si", "Si", "Si", "Si", "C", "C", "C", "C", "C", "C", "C", "Si", "Si", "Si", "Si", "Si", "Si", "Si", "C", "C", "C", "C", "C", "C", "C", "Si", "Si", "Si", "Si", "Si", "Si", "Si", "C", "C", "C", "C", "V", "B", "V", "V", "B", "B", "V", "V", "B", "B", "B", "B", "B", "V", "V", "V", "V", "B", "B", "V", "V", "V", "V", "B", "B", "B", "B", "V", "V", "B", "B", "B", "B", "B", "B", "V", "V", "V", "V", "V", "B", "B", "B", "B", "B", "V", "V", "V", "V", "V", "B", "B", "B", "B", "B", "V", "V", "V", "V", "V"], "cartesian_positions_angstrom": [[-2.808, 6.4, -16.902], [-3.107, 0.539, -16.891], [-0.947, 4.27, -16.894], [-5.251, -3.189, -16.878], [-4.941, 2.673, -16.858], [-0.885, 0.591, -16.894], [-6.72, 1.139, -16.887], [-2.71, 2.72, -16.877], [-4.883, -1.007, -16.869], [-4.572, 4.858, -16.862], [-1.639, -0.057, -15.435], [-1.35, 5.829, -15.416], [-7.105, 2.697, -15.388], [-3.088, 4.264, -15.382], [-3.434, 2.079, -15.373], [-5.657, -1.651, -15.375], [-5.236, 0.521, -15.38], [-1.209, 2.118, -15.387], [-3.423, -1.589, -15.375], [-5.308, 4.21, -15.331], [-6.738, 1.17, -14.013], [-2.978, 0.546, -13.893], [-2.601, 2.688, -13.906], [-4.838, 2.654, -13.874], [-0.999, 4.348, -13.9], [-2.887, 6.449, -13.862], [-5.2, -3.111, -13.877], [-4.542, 4.888, -13.791], [-3.036, 4.028, -12.485], [-3.466, -1.528, -12.414], [-1.005, 0.65, -12.374], [-4.937, 0.702, -12.297], [-6.33, 3.232, -12.113], [-1.402, 6.324, -12.09], [-5.931, -1.74, -12.074], [-3.081, 3.623, -10.531], [-1.492, 0.886, -10.481], [-3.118, -1.744, -10.459], [-4.659, 0.875, -10.385], [-6.151, 3.529, -10.29], [-1.52, 6.198, -10.261], [-6.141, -1.792, -10.258], [-3.074, 1.798, -9.929], [-4.614, 4.47, -9.813], [-1.563, -0.883, -9.795], [-1.552, 4.423, -9.734], [-6.15, -3.575, -9.711], [-4.606, -0.876, -9.701], [-6.139, 1.767, -9.661], [-3.071, 1.792, -7.961], [-4.607, 4.455, -7.902], [-1.549, -0.878, -7.89], [-1.549, 4.433, -7.854], [-6.158, -3.561, -7.84], [-4.609, -0.883, -7.836], [-6.147, 1.771, -7.811], [-4.596, 2.675, -7.257], [-3.073, 0.023, -7.254], [-3.083, 5.338, -7.243], [-1.549, 2.659, -7.242], [-4.608, -2.668, -7.234], [-1.546, 7.989, -7.221], [-6.156, -0.008, -7.214], [-4.611, -2.667, -5.343], [-6.155, -0.006, -5.331], [-3.074, 0.013, -5.353], [-4.605, 2.669, -5.355], [-0.003, -0.003, -5.336], [-1.543, 2.663, -5.346], [-3.079, 5.336, -5.347], [-6.155, -3.553, -4.719], [-1.543, 4.44, -4.717], [-4.611, -0.887, -4.72], [-6.149, 1.777, -4.721], [-1.541, -0.884, -4.717], [-3.076, 1.78, -4.716], [-4.612, 4.442, -4.718], [-6.153, -3.553, -2.831], [-1.538, 4.441, -2.831], [-4.615, -0.888, -2.831], [-6.153, 1.776, -2.831], [-1.538, -0.888, -2.831], [-3.077, 1.776, -2.831], [-4.615, 4.441, -2.831], [-1.538, 0.888, -2.204], [-3.077, 3.553, -2.204], [-6.153, -1.776, -2.204], [-1.538, 6.217, -2.204], [-3.077, -1.776, -2.204], [-4.615, 0.888, -2.204], [-6.153, 3.553, -2.204], [-1.538, 0.888, -0.317], [-3.077, 3.553, -0.317], [-6.153, -1.776, -0.317], [-1.538, 6.217, -0.317], [-3.077, -1.776, -0.317], [-4.615, 0.888, -0.317], [-6.153, 3.553, -0.317], [-4.615, -2.664, 0.314], [-6.153, 0.0, 0.314], [-3.077, 0.0, 0.314], [-4.615, 2.664, 0.314], [0.0, 0.0, 0.314], [-1.538, 2.664, 0.314], [-3.077, 5.329, 0.314], [-4.615, -2.664, 2.206], [-6.153, 0.0, 2.206], [-3.077, 0.0, 2.206], [-4.615, 2.664, 2.206], [0.0, 0.0, 2.206], [-1.538, 2.664, 2.206], [-3.077, 5.329, 2.206], [-1.538, 0.888, 2.831], [-3.077, 3.553, 2.831], [-6.153, -1.776, 2.831], [-1.538, 6.217, 2.831], [-3.077, -1.776, 2.831], [-4.615, 0.888, 2.831], [-6.153, 3.553, 2.831], [-1.543, 0.895, 4.721], [-3.077, 3.557, 4.723], [-6.155, -1.768, 4.716], [-1.538, 6.219, 4.72], [-3.084, -1.778, 4.71], [-4.609, 0.894, 4.717], [-6.157, 3.559, 4.721], [-6.16, -3.539, 5.346], [-1.538, 4.443, 5.354], [-4.615, -0.882, 5.342], [-6.146, 1.781, 5.339], [-1.551, -0.89, 5.33], [-3.078, 1.786, 5.361], [-4.616, 4.442, 5.35], [-1.563, -0.889, 7.198], [-6.144, 1.786, 7.218], [-4.616, -0.875, 7.225], [-4.612, 4.447, 7.242], [-6.163, -3.534, 7.239], [-1.535, 4.448, 7.252], [-3.084, 1.795, 7.269], [-1.556, 7.979, 7.79], [-4.604, -2.647, 7.858], [-3.084, 0.008, 7.867], [-6.142, 0.018, 7.868], [-3.076, 5.342, 7.87], [-4.631, 2.686, 7.908], [-1.548, 2.681, 7.908], [-1.582, 7.968, 9.617], [-4.602, -2.649, 9.746], [-3.094, 0.008, 9.756], [-3.059, 5.359, 9.76], [-6.133, 0.042, 9.757], [-4.642, 2.7, 9.842], [-1.553, 2.69, 9.894], [-6.113, -3.613, 10.26], [-1.549, -0.855, 10.348], [-6.226, 1.836, 10.447], [-4.62, -0.895, 10.454], [-1.502, 4.544, 10.416], [-3.139, 1.75, 10.437], [-4.582, 4.499, 10.498], [-5.765, -4.245, 11.918], [-1.694, -0.882, 12.265], [-1.395, 4.927, 12.314], [-3.4, 1.45, 12.366], [-5.162, -0.132, 12.944], [-2.916, -0.044, 12.91], [-7.029, 1.993, 12.926], [-3.302, -2.223, 12.946], [-2.635, 5.792, 12.939], [-4.764, 2.047, 13.01], [-1.179, 1.464, 13.029], [-3.04, 3.585, 13.041], [-0.801, 3.668, 13.062], [-5.022, -3.738, 13.079], [-3.693, -0.705, 14.475], [-3.407, 5.149, 14.485], [-5.542, 1.41, 14.489], [-5.151, 3.583, 14.514], [-5.484, -2.236, 14.51], [-1.477, -0.658, 14.52], [-1.186, 5.201, 14.539], [-1.55, 3.019, 14.54], [-5.844, -4.446, 14.534], [-3.315, 1.46, 14.562], [-3.328, -2.247, 15.998], [-5.172, -0.127, 16.001], [-7.022, 1.995, 16.002], [-2.954, -0.077, 16.022], [-2.652, 5.796, 16.02], [-4.806, 2.053, 16.027], [-5.104, -3.8, 16.019], [-3.029, 3.612, 16.018], [-1.178, 1.477, 16.018], [-0.806, 3.662, 16.037], [-1.557, 3.015, 17.531], [-3.406, 5.145, 17.521], [-5.552, 1.408, 17.524], [-3.709, -0.719, 17.524], [-5.858, -4.453, 17.52], [-3.33, 1.464, 17.529], [-5.176, 3.595, 17.53], [-1.18, 5.201, 17.527], [-5.483, -2.263, 17.525], [-1.486, -0.664, 17.519], [-0.802, 3.663, 19.031], [-2.651, 5.791, 19.027], [-4.802, 2.06, 19.038], [-2.956, -0.073, 19.033], [-5.109, -3.802, 19.029], [-5.176, -0.126, 19.034], [-7.026, 2.006, 19.03], [-3.03, 3.606, 19.024], [-1.176, 1.477, 19.027], [-3.337, -2.256, 19.025], [-1.555, 3.018, 20.529], [-3.405, 5.145, 20.523], [-5.553, 1.409, 20.545], [-3.71, -0.716, 20.539], [-5.862, -4.452, 20.533], [-3.333, 1.466, 20.541], [-5.183, 3.596, 20.545], [-1.178, 5.201, 20.537], [-5.484, -2.265, 20.54], [-1.487, -0.665, 20.531]]}}], "notes_on_the_results": {"notes": ["the search could add or remove atoms at the chemical potentials given, as if from a reservoir, and the interface energy includes what that gained; had the two crystals been their only source, with pure elements left over, the same cells would give 3.67 J/m², or less if those elements reacted in turn"]}, "run_times": ["structure search with the learned potential PET-MAD, 3 runs (203 to 246 atoms): 720 to 1,487 s each on 16 vCPUs (AMD EPYC, Intel Xeon).", "r²SCAN relaxation in our DFT code, 2 runs (203 to 225 atoms): 457 to 768 s each on 16 vCPUs (Intel Xeon).", "r²SCAN single point in our DFT code (203 atoms): 951 s on 16 vCPUs (AMD EPYC).", "r²SCAN single point in our DFT code (225 atoms): 223 s on 16 vCPUs (Intel Xeon)."]}